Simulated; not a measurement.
{"formula": "Ag2Mo2O7", "space_group": "P2_1/c", "property": "refractive index and optical absorption", "method": {"name": "r²SCAN by independent particles, moved to HSE06's gap, without excitons, local fields, phonons or spin–orbit coupling", "program": "dft", "known_error": "In our tests on 54 crystals with direct gaps over 1.2 eV, it missed the refractive index measured below the gap by 3% on average, while Abbe numbers were about a quarter too high, and absorption near the edge was often only half the measured."}, "notes": ["The onsets share the error of HSE06's gap. In our tests on 25 oxides of early transition metals to which it gave 2 to 4 eV, HSE06 missed the measured gap, mostly an edge of absorption, by 0.4 eV on average, and was usually too wide.", "Coordinates of k are in the reciprocal axes of the conventional cell.", "The remaining notes are on the crystal's structure and ground state.", "r²SCAN puts Cu's and Ag's filled d levels too high, so such a compound's gap is typically 0.8 to 1.5 eV too narrow, and can close."], "caution": "Some of these results are doubtful; see the notes after them.", "values": {"refractive_index_at_long_wavelengths": 2.35, "electronic_permittivity": 5.51, "refractive_index_at_589_nm": 2.48, "refractive_index_at_589_nm_by_polarisation": {"nearly perpendicular to the ab plane": 2.46, "along b": 2.48, "at 9° from a": 2.51}, "birefringence_at_long_wavelengths": 0.03, "birefringence_at_589_nm": 0.046, "abbe_number": 12, "onset_of_direct_absorption_at_1_per_μm_eV": 3.23, "onset_above_band_gap_eV": 0.05, "onset_of_direct_absorption_at_10_per_μm_eV": 3.41, "direct_absorption_at_589_nm_per_μm": 0, "efficiency_of_an_ideal_solar_cell_0.5_μm_thick_by_direct_absorption_percent": 2.6}, "structure": {"cell": {"a": 6.1, "b": 13.152, "c": 7.904, "beta": 110.77}, "sites": [["Ag", "4e", 0.0374, 0.0931, 0.4046], ["Ag", "4e", 0.4245, 0.7284, 0.9721], ["Mo", "4e", 0.021, 0.1234, 0.8993], ["Mo", "4e", 0.4728, 0.0058, 0.1996], ["O", "4e", 0.0643, 0.6237, 0.8369], ["O", "4e", 0.1513, 0.0432, 0.1544], ["O", "4e", 0.1699, 0.2373, 0.9694], ["O", "4e", 0.2545, 0.6386, 0.5684], ["O", "4e", 0.3217, 0.0448, 0.9158], ["O", "4e", 0.3908, 0.6224, 0.2265], ["O", "4e", 0.439, 0.0705, 0.6089]], "relaxed_in": "r²SCAN", "starting_structure": "a calculated one from the Materials Project"}, "ground_state": {"method": "r²SCAN", "program": "dft", "energy_above_hull_meV_per_atom": 0, "magnetic_order": "none"}, "notes_on_the_results": {"notes": ["Every transition is moved up by 1.06 eV, which makes the least direct gap 3.23 eV, as in HSE06. The band gap in HSE06 is 3.18 eV, and without phonons nothing is absorbed between the two.", "The transition across r²SCAN's least direct gap, at a point near k = (0.54, 0.29, −0.35), is weak: its Kane energy 2|p|²/m is 0.11 eV, as a mean over polarisations. That is summed over the 2 transitions within about 0.03 eV of the lowest. The first transition at that point whose mean Kane energy is 1 eV or more lies 2.10 eV higher.", "The polarisations' onsets lie close together: their spread, from where one reaches 1 per μm to where all do, is 0.06 eV.", "Up to 10 eV, the mean ε₂, smoothed by 0.1 eV, has peaks of 5.5 at 4.3 eV, 5.3 at 5.7 eV and 4.6 at 7.7 eV.", "Sunlight (AM1.5G) offers 1.1 mA/cm² above the band gap of 3.18 eV, of which a film 500 nm thick on a mirror, with no reflection at its front, absorbs 1.0. With only the radiative loss of a perfect absorber with that gap, a film's efficiency would be 2.6%.", "Spin–orbit coupling, which is left out, narrows the band gap by 0.06 eV, and may move the onsets by as much."]}, "run_times": {"this_property": ["HSE06 single point with band energies (44 atoms, 18 k-points, bands at 9 k-points): 81 s on 32 vCPUs (AMD EPYC).", "r²SCAN single point with independent-particle optics (44 atoms, 40 k-points, 384 bands, k·p interpolation between the k-points): 80 s on 16 vCPUs (AMD EPYC).", "r²SCAN single point with independent-particle optics (44 atoms, 40 k-points, 1 k-point for the optics, 102 empty bands): 39 s on 16 vCPUs (AMD EPYC).", "Together these used 75 vCPU-minutes."]}}